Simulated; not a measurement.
{"title": "H(g) + CH₃* → CH₄(g), at a surface C atom on otherwise H-covered diamond(001)-2×1", "sort": "abstraction by a radical", "process": "epitaxy on diamond from the vapour, or its doping, pretreatment or contamination", "equation": "H(g) + CH₃* → CH₄(g)", "surface": "H-covered diamond(001)-2×1: rows of dimers, eight to a cell. Each dangling bond bears H, except at the reacting site. The site is the two atoms of one dimer (C and C), of which the first bears CH₃ and the second H. The step takes place at the first of those two atoms. In the equation, * marks a group on the surface.", "molecules": ["atomic hydrogen"], "series": [{"series": "abstraction by a radical, as the reaction changes (crystal: diamond; face: (001)-2×1; cover of the other sites: H; other atom's group: H; at a surface C atom)", "what_changes": "the reaction", "here": "H(g) + CH₃* → CH₄(g)"}, {"series": "abstraction by a radical, as the crystal changes (reaction: H(g) + CH₃* → CH₄(g); face: (001)-2×1; cover of the other sites: H; other atom's group: H)", "what_changes": "the crystal", "here": "diamond, at a surface C atom"}, {"series": "abstraction by a radical, as the face changes (reaction: H(g) + CH₃* → CH₄(g); crystal: diamond; cover of the other sites: H; other atom's group: H; at a surface C atom)", "what_changes": "the face", "here": "(001)-2×1"}], "method": {"slab": "The slab has 7 atomic layers, and was built at the bulk's r²SCAN+rVV10 lattice constants. Its lowest two layers are held, as is the underside's ending of H on dimers. The top's reconstruction and cover were chosen, and weren't tested against others. For this record DFT relaxed all but the 48 held atoms of the slab's 147 (C₁₁₃H₃₄), in a periodic cell of 10.06 by 10.06 Å at 90° (1.01 nm²) that is 25 Å high.", "dft": "Plane-wave PAW DFT in our DFT code, with a cutoff of 510 eV (around which the plane waves fade out), a 2×2 mesh of k-points shifted from Γ by 0.5 and 0.5 of a step, Gaussian smearing of 0.02 eV and a dipole correction. Each gas is one molecule in a box, at the same cutoff. Structures were converged on r²SCAN+rVV10's own forces, to 0.03 eV/Å unless a doubt says otherwise, by our optimiser, in which a learned potential only chooses the next point. Each energy is then a single point with a search for lower electronic states, magnetic ones included. The values in HSE06-D3(BJ), rev-vdW-DF2, RPBE and ωB97M-V are such single points on r²SCAN+rVV10's structures, and not those methods' own minima or saddles. RPBE has no dispersion term, so can put a state that dispersion binds, as it does a large adsorbed molecule, far too high.", "search": "The radical was set down by rule at the most open site, and the path was sought in DFT from there. That came after searches with a learned potential had given no path. Each saddle has a negative curvature in DFT, and was followed down on both sides. Another path, or another reaction altogether, may exist.", "clusters": "A value “on a cluster” is the slab's in ωB97M-V, plus the named method's less ωB97M-V's on C5H13, which is cut from each structure around the reacting atoms, with H on its 8 cut bonds. A gas is its own cluster. Those runs are our DFT code's, all-electron and scalar-relativistic, with the functionals in x2c-TZVPPall with added diffuse functions, and with no counterpoise correction. CCSD(T) is on restricted Hartree–Fock orbitals, with a frozen core and frozen natural orbitals, in x2c-TZVPPall, and MP2 adds the step to x2c-QZVPPall with diffuse functions, without extrapolating. Whatever the cluster leaves out, such as most of a molecule's binding by dispersion, stays the hybrid's. As a test of the cut, the change from r²SCAN+rVV10 to ωB97M-V in the barrier differs by 0.01 eV between cluster and slab, or 1% of that value.", "zero_point_terms": "They are harmonic, from the vibrations of 10 atoms at and around the reacting bonds, with all the others held. Each is for r²SCAN+rVV10's own states, and needn't suit a method whose value is between others.", "warnings": "The optimiser's points go through the program's interface for dynamics, which can warn of a trajectory's energy whenever the search jumps to an unrelated structure. A real change of electronic state at a given structure shows against its single point, and is then listed as a doubt."}, "known_errors": ["This sort of step missed our check against measurements. Against 3 measured activation energies for an H atom to take hydrogen from silicon or diamond, with zero-point terms added and the lowest of our mechanisms for each, r²SCAN+rVV10 was off by 0.15 eV on average (131% of their mean size), and too low in each. Most of that error is diamond's, as silicon has almost no barrier.", "On our structures, mostly of non-metals, VASP's single points repeated 133 of r²SCAN+rVV10's barriers to 0.008 eV on average (1% of their mean size), and 159 reaction energies to 0.012 eV (1%). A finer k-mesh moved such values by under 0.01 eV on average (under 1%), and by 0.17 eV at most.", "Energies are electronic ones, extrapolated to no smearing, with no zero-point, thermal or entropy terms and no spin–orbit coupling. They hold for this slab and coverage, and the slab's size wasn't varied for this case."], "reacting_bonds": {"site_and_mechanism": "the radical bonds to the C atom", "bonds_to_form": ["H148–C144"], "bonds_to_break": ["C6–C144"]}, "outcome": "One saddle was found on the path.", "values": [{"quantity": "barrier", "definition": "The energy of the saddle less that of the path's start. That minimum lies above the reactants apart in ωB97M-V, so there the rise from the gas is larger.", "eV": {"r²SCAN+rVV10": 1.13, "CCSD(T) on a cluster": 1.46, "HSE06-D3(BJ)": 1.32, "rev-vdW-DF2": 1.05, "RPBE": 1.1, "ωB97M-V": 1.46}, "agreement": "The slab's 4 methods with dispersion span 0.41 eV, or 36% of r²SCAN+rVV10's value.", "zero_point_term_to_add_eV": {"r²SCAN+rVV10": 0.04}}, {"quantity": "saddle's energy from the gas", "definition": "The energy of the saddle less that of the reactants apart. It's negative where the saddle lies below the gas's level.", "eV": {"r²SCAN+rVV10": 1.1, "CCSD(T) on a cluster": 1.45, "HSE06-D3(BJ)": 1.32, "rev-vdW-DF2": 1.02, "RPBE": 1.15, "ωB97M-V": 1.49}, "agreement": "The slab's 4 methods with dispersion agree on the sign, and span 0.47 eV, or 43% of r²SCAN+rVV10's value. RPBE, without dispersion, has the same sign as r²SCAN+rVV10.", "zero_point_term_to_add_eV": {"r²SCAN+rVV10": 0.05}}, {"quantity": "reverse barrier", "definition": "The energy of the saddle less that of the path's end.", "eV": {"r²SCAN+rVV10": 2.13, "CCSD(T) on a cluster": 2.24, "HSE06-D3(BJ)": 2.17, "rev-vdW-DF2": 1.99, "RPBE": 2.43, "ωB97M-V": 2.28}, "agreement": "The slab's 4 methods with dispersion span 0.29 eV, or 14% of r²SCAN+rVV10's value.", "zero_point_term_to_add_eV": {"r²SCAN+rVV10": -0.12}}, {"quantity": "largest rise", "definition": "Each method's own largest rise from one state to a later one, between the reactants and the products, among the states that it calculated. In r²SCAN+rVV10 it's from the path's start to the saddle.", "eV": {"r²SCAN+rVV10": 1.13, "CCSD(T) on a cluster": 1.46, "HSE06-D3(BJ)": 1.32, "rev-vdW-DF2": 1.05, "RPBE": 1.15, "ωB97M-V": 1.49}, "agreement": "The slab's 4 methods with dispersion span 0.44 eV, or 39% of r²SCAN+rVV10's value.", "zero_point_term_to_add_eV": {"r²SCAN+rVV10": 0.04}}, {"quantity": "adsorption energy", "definition": "The energy of the path's start less that of the reactants apart. It's negative where the gas binds, before it reacts. That state is only where the aimed path led.", "eV": {"r²SCAN+rVV10": -0.03, "CCSD(T) on a cluster": -0.01, "HSE06-D3(BJ)": 0.0, "rev-vdW-DF2": -0.03, "RPBE": 0.04, "ωB97M-V": 0.04}, "agreement": "The slab's 4 methods with dispersion lie on both sides of zero, and span 0.07 eV.", "zero_point_term_to_add_eV": {"r²SCAN+rVV10": 0.01}}, {"quantity": "reaction energy", "definition": "The energy of the products apart less that of the reactants apart. It's negative where the step releases energy. The surface after was relaxed from this path's end, and may not be in its lowest form.", "eV": {"r²SCAN+rVV10": -0.91, "CCSD(T) on a cluster": -0.65, "HSE06-D3(BJ)": -0.72, "rev-vdW-DF2": -0.85, "RPBE": -1.35, "ωB97M-V": -0.64}, "agreement": "The slab's 4 methods with dispersion agree on the sign, and span 0.27 eV, or 30% of r²SCAN+rVV10's value. RPBE, without dispersion, has the same sign as r²SCAN+rVV10.", "zero_point_term_to_add_eV": {"r²SCAN+rVV10": 0.13}}, {"quantity": "reaction energy before anything leaves", "definition": "The energy of the path's end less that of the reactants apart.", "eV": {"r²SCAN+rVV10": -1.03, "CCSD(T) on a cluster": -0.79, "HSE06-D3(BJ)": -0.85, "rev-vdW-DF2": -0.97, "RPBE": -1.29, "ωB97M-V": -0.78}, "agreement": "The slab's 4 methods with dispersion agree on the sign, and span 0.25 eV, or 24% of r²SCAN+rVV10's value. RPBE, without dispersion, has the same sign as r²SCAN+rVV10.", "zero_point_term_to_add_eV": {"r²SCAN+rVV10": 0.16}}, {"quantity": "desorption energy of what leaves", "definition": "The energy of the products apart less that of the path's end. It includes the surface's relaxation afterwards, and no barrier to it was searched for.", "eV": {"r²SCAN+rVV10": 0.12, "CCSD(T) on a cluster": 0.15, "HSE06-D3(BJ)": 0.13, "rev-vdW-DF2": 0.11, "RPBE": -0.06, "ωB97M-V": 0.14}, "agreement": "The slab's 4 methods with dispersion agree on the sign, and span 0.03 eV, or 25% of r²SCAN+rVV10's value. RPBE, without dispersion, has the opposite sign to r²SCAN+rVV10.", "zero_point_term_to_add_eV": {"r²SCAN+rVV10": -0.03}}], "rate_constants": {"about": "log₁₀ of rates in s⁻¹ over one saddle at one site, by harmonic transition-state theory. Each takes its method's energies, and r²SCAN+rVV10's quantum vibrations of the atoms that the zero-point terms cover, with those under 50 cm⁻¹ raised to that. The spread is that of the methods with dispersion. It isn't the whole error, since tunnelling, other paths, anharmonic motion and the other atoms' entropy are left out. None is given where a barrier is too low for the theory, or from a molecule that the method binds by under 3kT. They haven't been checked against measurements, and aren't rates of growth or etching.", "tables": [{"of": "From the gas over the saddle. It's for a free site and an ideal gas at 1 Torr, and holds while adsorbed molecules mostly desorb again. None is given where they would mostly fill the site.", "rates": [{"celsius": 700, "log10_per_second": {"r²SCAN+rVV10": -0.4, "CCSD(T) on a cluster": -2.2, "HSE06-D3(BJ)": -1.5, "rev-vdW-DF2": 0.0, "RPBE": -0.6, "ωB97M-V": -2.4}, "spread_in_decades": 2.4}, {"celsius": 900, "log10_per_second": {"r²SCAN+rVV10": 0.7, "CCSD(T) on a cluster": -0.8, "HSE06-D3(BJ)": -0.3, "rev-vdW-DF2": 1.0, "RPBE": 0.5, "ωB97M-V": -1.0}, "spread_in_decades": 2.0}, {"celsius": 1100, "log10_per_second": {"r²SCAN+rVV10": 1.4, "CCSD(T) on a cluster": 0.1, "HSE06-D3(BJ)": 0.6, "rev-vdW-DF2": 1.7, "RPBE": 1.2, "ωB97M-V": -0.1}, "spread_in_decades": 1.8}]}]}, "states": {"about": "All of these are r²SCAN+rVV10's, unless a key names another method. An atom's number is its place in the cell, and a bonded neighbour is any atom within about 1.3 times the sum of the covalent radii, which at a saddle can be a mere contact. Energies count from the surface before the step, with any arriving gas far away. An imaginary wavenumber is from DFT's curvature along a direction that the optimiser's model gave, so its size is a lower limit. Stiff vibrations are the harmonic ones above 1300 cm⁻¹, of the atoms around the reacting bonds alone. Atoms' moments are Hirshfeld's. A slab's gap and edges are those of the whole thin slab at its k-points, surface states and underside included, so they aren't the material's own. Those points omit Γ, so they can overstate even the slab's gap, and serve only to compare states. Where a molecule has no bound empty level, its LUMO is a state of its box. The dipole is the whole cell's, and is positive where its positive end is on top.", "in_order": [{"state": "the surface before the step", "is": "a minimum", "lengths_Å": {"C6–C144": 1.52}, "stiff_vibrations_per_cm": [1398, 1485, 1498, 3015, 3046, 3094, 3136], "bonded_neighbours_Å": {"C6": "C144 1.52, C26 1.57, C22 1.57, C7 1.63", "C144": "H145 1.09, H147 1.09, H146 1.09, C6 1.52"}, "bader_charges_e": {"C6": 0.02, "C144": 0.04}, "gap_eV": {"r²SCAN+rVV10": 4.4, "HSE06-D3(BJ)": 4.75}, "band_edges_from_the_vacuum_eV": {"r²SCAN+rVV10": {"highest_filled": -4.69, "lowest_empty": -0.29}, "HSE06-D3(BJ)": {"highest_filled": -5.15, "lowest_empty": -0.4}}, "dipole_e_Å": 0.1}, {"state": "the arriving gas", "is": "an atom of H", "bonded_neighbours_Å": {"H148": "none"}, "bader_charges_e": {"H148": 0.0}, "moments_muB": {"molecule": 1.0, "H148": 1.0}}, {"state": "the path's start", "is": "a minimum", "energy_eV": -0.03, "lengths_Å": {"H148–C144": 2.82, "C6–C144": 1.52}, "stiff_vibrations_per_cm": [1387, 1483, 1494, 3016, 3042, 3090, 3132], "bonded_neighbours_Å": {"C6": "C144 1.52, C26 1.56, C22 1.57, C7 1.63", "C144": "H145 1.09, H147 1.09, H146 1.09, C6 1.52", "H148": "none"}, "bader_charges_e": {"C6": 0.02, "C144": 0.03, "H148": 0.0}, "moments_muB": {"cell": 1.0, "H148": 0.93}, "gap_eV": {"r²SCAN+rVV10": 2.17, "HSE06-D3(BJ)": 4.17}, "dipole_e_Å": 0.08}, {"state": "the saddle", "is": "a saddle", "energy_eV": 1.1, "lengths_Å": {"H148–C144": 1.45, "C6–C144": 1.88}, "angles_deg": {"C6–C144–H148": 179}, "imaginary_wavenumber_per_cm": 1290, "stiff_vibrations_per_cm": [1346, 1368, 3012, 3068, 3239, 3261], "bonded_neighbours_Å": {"C6": "C22 1.54, C26 1.54, C7 1.60, C144 1.88", "C144": "H145 1.08, H146 1.08, H147 1.08, C6 1.88", "H148": "none"}, "bader_charges_e": {"C6": -0.04, "C144": -0.07, "H148": -0.09}, "moments_muB": {"cell": 1.0, "H148": 0.43, "C6": 0.3}, "gap_eV": {"r²SCAN+rVV10": 2.29, "HSE06-D3(BJ)": 2.75}, "dipole_e_Å": -0.14}, {"state": "the path's end", "is": "a minimum", "energy_eV": -1.03, "lengths_Å": {"H148–C144": 1.09, "C6–C144": 3.55}, "bonded_neighbours_Å": {"C6": "C26 1.51, C22 1.51, C7 1.59", "C144": "H145 1.09, H148 1.09, H147 1.09, H146 1.09", "H148": "C144 1.09"}, "bader_charges_e": {"C6": -0.08, "C144": 0.01, "H148": -0.01}, "moments_muB": {"cell": 1.0, "C6": 0.64}, "gap_eV": {"r²SCAN+rVV10": 2.67, "HSE06-D3(BJ)": 3.41}, "dipole_e_Å": 0.02}, {"state": "the surface after the step", "is": "a minimum", "stiff_vibrations_per_cm": [3022], "bonded_neighbours_Å": {"C6": "C22 1.51, C26 1.51, C7 1.59"}, "bader_charges_e": {"C6": -0.09}, "moments_muB": {"cell": 1.0, "C6": 0.65}, "gap_eV": {"r²SCAN+rVV10": 2.67, "HSE06-D3(BJ)": 3.39}, "band_edges_from_the_vacuum_eV": {"r²SCAN+rVV10": {"highest_filled": -4.39, "lowest_empty": -1.72}, "HSE06-D3(BJ)": {"highest_filled": -4.82, "lowest_empty": -1.44}}, "dipole_e_Å": 0.03}, {"state": "the leaving gas", "is": "a molecule of CH₄", "lengths_Å": {"H148–C144": 1.09}, "bonded_neighbours_Å": {"C144": "H146 1.09, H148 1.09, H145 1.09, H147 1.09", "H148": "C144 1.09"}, "bader_charges_e": {"C144": 0.02, "H148": -0.01}, "homo_lumo_gap_eV": {"r²SCAN+rVV10": 9.74, "HSE06-D3(BJ)": 10.18}}]}, "structures": {"about": "Positions in Å of the reacting groups and the atoms that hold them, with the vacuum along +z. The slab is periodic in its plane, so two bonded atoms may be printed a cell apart. The minima and saddles are r²SCAN+rVV10's.", "the path's start": "C6 4.25 3.77 12.23; C7 5.87 3.77 12.16; C22 3.87 2.50 11.40; C26 3.87 5.04 11.40; C144 3.85 3.77 13.70; H145 2.77 3.78 13.87; H146 4.26 2.90 14.21; H147 4.27 4.64 14.21; H148 3.21 3.71 16.45", "the saddle": "C6 4.26 3.77 12.18; C7 5.86 3.77 12.17; C22 3.86 2.50 11.40; C26 3.86 5.04 11.40; C144 3.82 3.77 14.01; H145 2.75 3.77 13.87; H146 4.34 2.85 14.20; H147 4.34 4.70 14.20; H148 3.50 3.77 15.43", "the path's end": "C6 4.25 3.77 12.10; C7 5.83 3.77 12.18; C22 3.85 2.50 11.39; C26 3.85 5.04 11.39; C144 4.47 3.75 15.64; H145 3.54 3.75 15.07; H146 5.04 2.87 15.38; H147 5.04 4.64 15.38; H148 4.25 3.75 16.71"}, "run_times": ["relaxations with the learned potential PET-MAD and D3(BJ) (147 atoms): 42 s on 8 vCPUs (AMD EPYC).", "search for the step's paths with the learned potential PET-MAD and D3(BJ), 2 runs (148 atoms): 1,386 to 4,095 s each on 16 vCPUs (Intel Xeon).", "search for the lowest product with the learned potential PET-MAD and D3(BJ), 2 runs (148 atoms): 132 to 191 s each on 16 vCPUs (AMD EPYC).", "r²SCAN+rVV10 relaxation in our DFT code, with the learned potential PET-MAD choosing the steps, 4 runs (143 to 147 atoms): 39 to 327 s each on 16 vCPUs (AMD EPYC, Intel Xeon).", "r²SCAN+rVV10 single point in our DFT code, with a search for lower electronic states, 7 runs (143 to 148 atoms): 62 to 352 s each on 16 vCPUs (AMD EPYC, Intel Xeon).", "r²SCAN+rVV10 relaxation of a molecule in our DFT code, with the learned potential PET-MAD choosing the steps, 3 runs (1 to 5 atoms): 15 to 38 s each on 8 vCPUs (AMD EPYC, Intel Xeon).", "r²SCAN+rVV10 single point of a molecule in our DFT code, with a search for lower electronic states, 3 runs (1 to 5 atoms): 29 to 34 s each on 8 vCPUs (AMD EPYC, AMD EPYC 9755, Intel Xeon).", "rev-vdW-DF2 single point of a molecule in our DFT code, with a search for lower electronic states, 3 runs (1 to 5 atoms): 10 to 16 s each on 8 vCPUs (AMD EPYC).", "RPBE single point of a molecule in our DFT code, with a search for lower electronic states, 3 runs (1 to 5 atoms): 7 to 16 s each on 8 vCPUs (AMD EPYC, Intel Xeon).", "HSE06-D3(BJ) single point of a molecule in our DFT code, with a search for lower electronic states, 3 runs (1 to 5 atoms): 8 to 32 s each on 8 vCPUs (AMD EPYC, AMD EPYC 9755, Intel Xeon).", "ωB97M-V single point of a molecule in our DFT code, with a search for lower electronic states, 3 runs (1 to 5 atoms): 18 to 76 s each on 8 vCPUs (AMD EPYC, AMD EPYC 9755, Intel Xeon).", "rev-vdW-DF2 single point in our DFT code, with a search for lower electronic states, 3 runs (143 to 147 atoms): 70 to 113 s each on 16 vCPUs (AMD EPYC, Intel Xeon).", "RPBE single point in our DFT code, with a search for lower electronic states, 3 runs (143 to 147 atoms): 55 to 79 s each on 16 vCPUs (AMD EPYC, Intel Xeon).", "HSE06-D3(BJ) single point in our DFT code, with a search for lower electronic states (147 atoms): 854 s on 16 vCPUs (Intel Xeon).", "ωB97M-V single point in our DFT code, with a search for lower electronic states (147 atoms): 1,092 s on 16 vCPUs (Intel Xeon 6975P-C).", "HSE06-D3(BJ) single point in our DFT code, with a search for lower electronic states, 2 runs (143 to 147 atoms): 16 to 18 s each on one H100.", "ωB97M-V single point in our DFT code, with a search for lower electronic states, 2 runs (143 to 147 atoms): 32 to 35 s each on one H100.", "r²SCAN+rVV10 force constants by finite differences in our DFT code, 7 runs (143 to 148 atoms): 438 to 1,593 s each on 16 vCPUs (AMD EPYC, AMD EPYC 9755, Intel Xeon).", "r²SCAN+rVV10 force constants by finite differences in our DFT code, 3 runs (1 to 5 atoms): 24 to 131 s each on 8 vCPUs (AMD EPYC, AMD EPYC 9755, Intel Xeon).", "r²SCAN+rVV10 search for saddles and their ends in our DFT code, with the learned potential PET-MAD choosing the steps (148 atoms): 3,936 s on 16 vCPUs (Intel Xeon).", "rev-vdW-DF2 single points on 4 structures in our DFT code, with a search for lower electronic states (148 atoms): 347 s on 16 vCPUs (AMD EPYC).", "RPBE single points on 4 structures in our DFT code, with a search for lower electronic states (148 atoms): 711 s on 16 vCPUs (Intel Xeon).", "HSE06-D3(BJ) single points on 4 structures in our DFT code, with a search for lower electronic states (148 atoms): 67 s on one H100.", "ωB97M-V single points on 4 structures in our DFT code, with a search for lower electronic states (148 atoms): 144 s on one H100.", "single points of a molecule or a capped cluster in HSE06-D3(BJ), ωB97M-V, r²SCAN+rVV10, in a triple-zeta basis, in our DFT code, 7 runs (1 to 18 atoms): 3 to 33 s each on 8 vCPUs (AMD EPYC, Intel Xeon).", "CCSD(T) of a molecule or a capped cluster in a triple-zeta basis, with MP2 in a quadruple-zeta one, in our DFT code, 7 runs (1 to 18 atoms): 2 to 703 s each on 8 vCPUs (AMD EPYC, Intel Xeon)."]}